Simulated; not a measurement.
{"formula": "VFeRh2", "space_group": "P4/mmm", "property": "magnetic moments under pressure", "method": {"name": "r²SCAN, from cells of slightly less and more volume with the shape and atoms relaxed, at 0 K", "program": "dft", "known_error": "In our tests of r²SCAN on three strongly magnetic metals, the net moment's fall with pressure was within 12% of the measured one in two of them, but three times too small in YFe₂, and in 29 crystals whose d ln m/d ln V was 1 or more, another meta-GGA found no magnetic order in half, and typically differed by a factor of two in the rest."}, "notes": ["The remaining notes are on the crystal's structure and ground state.", "r²SCAN can give a metal moments that are too large, or that the real one lacks, and can choose the wrong order."], "structure": {"cell": {"a": 3.86, "c": 3.574}, "sites": [["V", "1a", 0, 0, 0], ["Fe", "1c", 0.5, 0.5, 0], ["Rh", "2e", 0, 0.5, 0.5]], "relaxed_in": "r²SCAN", "starting_structure": "a calculated one from the Alexandria database"}, "values": {"log_moment_slope_with_log_volume": 1.38, "hydrostatic_bulk_modulus_GPa": 213}, "ground_state": {"method": "r²SCAN", "program": "dft", "energy_above_hull_meV_per_atom": 0, "magnetic_order": "ferrimagnetic"}, "notes_on_the_results": {"notes": ["With 2% less and more volume (steps of 0.02 in ln V), and the shape and atoms relaxed, in the same magnetic order, the pressure changes by +4.47 and −4.05 GPa, which is a bulk modulus of 213 GPa. Each 1% of volume changes a by 0.38% and c by 0.24%.", "The integral of the spin density's size, which is 1.43 μB per atom, changes by −2.77% when squeezed and by +2.77% when stretched, so d ln m/d ln V is 1.38. The net moment changes by −0.004 and 0.000 μB per formula unit."]}, "run_times": {"this_property": ["r²SCAN relaxation in a fixed cell, 5 runs (4 atoms, 3,744 k-points, spin-polarised, 1 step): 7 to 12 s each on 16 vCPUs (AMD EPYC), summing to 49 s."]}}